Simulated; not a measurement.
{"formula": "LiAc(CO3)2", "space_group": "C2/c", "property": "relaxed structure and formation energy", "method": {"name": "r²SCAN", "program": "dft", "known_error": "On oxides and halides in our tests, it missed measured formation enthalpies by 0.07 eV per atom and volumes by 1% on average."}, "notes": ["A learned potential took the relaxation's first steps, and DFT finished it. No distortion of lower symmetry was looked for, except any that an order of spins or orbitals brings, so the crystal may be unstable against one.", "The values with spin–orbit coupling rest on a further run, with no atom moved. All the others leave it out.", "The hull is built from a list of measured and predicted phases of these elements, in the same method. Most of those were relaxed by a learned potential and then loosely by DFT, which in a few left the potential's cell as it was.", "A label such as O1 counts that element's sites, in the structure's order.", "The formation energy is relative to bcc Li, fcc Ac, graphite and O₂ molecules.", "Our list of phases has no other structure of this formula, so none was compared.", "Actinium has no stable isotope, so this crystal is radioactive.", "The gap in r²SCAN is typically 20 to 30% too narrow, by our tests."], "structure": {"cell": {"a": 10.487, "b": 8.003, "c": 7.026, "beta": 125.43}, "sites": [["Li", "4e", 0, 0.2482, 0.25], ["Ac", "4e", 0, 0.8037, 0.25], ["C", "8f", 0.2339, 0.4373, 0.6248], ["O", "8f", 0.1221, 0.091, 0.2003], ["O", "8f", 0.1275, 0.3283, 0.5583], ["O", "8f", 0.2043, 0.4224, 0.0189]], "relaxed_in": "r²SCAN", "before_relaxation": {"source": "a guess, made by putting other elements into another crystal's structure, and relaxing or resizing it with learned potentials", "space_group": "C2/c", "cell": {"a": 10.341, "b": 7.979, "c": 6.985, "beta": 125.3}, "sites": [["Li", "4e", 0, 0.2494, 0.25], ["Ac", "4e", 0, 0.802, 0.25], ["C", "8f", 0.2317, 0.4409, 0.6252], ["O", "8f", 0.1234, 0.0886, 0.1999], ["O", "8f", 0.1227, 0.3328, 0.5577], ["O", "8f", 0.2027, 0.4178, 0.0207]]}}, "values": {"formation_energy_eV_per_atom": -2.368, "energy_above_hull_meV_per_atom": 0, "cohesive_energy_eV_per_atom": 6.11, "band_gap_eV": 5.93, "gap_is_direct": false, "least_direct_gap_eV": 5.99, "density_g_per_cm3": 4.89, "volume_Å3_per_atom": 12.01, "magnetic_order": "none", "formation_energy_with_spin_orbit_eV_per_atom": -2.366, "band_gap_with_spin_orbit_eV": 5.92, "least_direct_gap_with_spin_orbit_eV": 5.98, "dimensions_of_bonding": 3, "is_polar": false, "nearest_neighbours_Å": {"C–O": 1.27, "Li–O": 1.88, "Ac–O": 2.6}, "neighbours": {"Li": "4 O (2 at 1.88 and 2 at 1.97 Å) [LiO₄, with angles of 97, 100, 109 and 140°]", "Ac": "10 O at 2.60 to 2.77 Å", "C": "3 O (1 at 1.27, 1 at 1.28 and 1 at 1.30 Å)", "O1": "1 C at 1.30 Å, 1 Li at 1.97 Å and 2 Ac at 2.75 and 2.77 Å", "O2": "1 C at 1.27 Å, 1 Li at 1.88 Å and 1 Ac at 2.61 Å", "O3": "1 C at 1.28 Å and 2 Ac at 2.60 and 2.70 Å"}, "shortest_distances_of_other_pairs_Å": {"Li–Ac": 3.54}, "lowest_mixture_of_other_formulas": [{"formula": "Ac2(CO3)3", "space_group": "I2_13", "share_of_atoms": 0.7, "formation_energy_eV_per_atom": -2.478, "structure_is_by_analogy": true}, {"formula": "Li2CO3", "space_group": "C2/c", "share_of_atoms": 0.3, "formation_energy_eV_per_atom": -2.024, "structure_is_from": "the Materials Project"}], "energy_above_that_mixture_meV_per_atom": -26}, "notes_on_the_results": {"notes": ["Through its 4 O, Li shares edges with 3 Ac, and corners with 4 C. Through its 10 O, Ac shares edges with 3 Li, 4 Ac and 2 C, and corners with 6 C. Through its 3 O, C shares an edge with 1 Ac, and corners with 2 Li and 3 Ac.", "The relaxed crystal is itself among the listed phases, one built by analogy with a form of LiLaC₂O₆.", "No moments survive from a start with parallel spins.", "The band gap is indirect, from a point near k = (0, 0.55, 0) to a point near k = (0.48, 0.03, −0.27). The least direct gap lies at a point near k = (0.71, 0.04, −0.34). Here k is in the reciprocal axes of the conventional cell."]}, "run_times": {"relaxation_and_ground_state": ["The learned potential PET-MAD, first guess at the structure, which DFT may not use (20 atoms): 12 s on 4 vCPUs (Intel Xeon).", "r²SCAN single point, 2 runs (20 atoms): 7 s (24 k-points) and 54 s (48 k-points, spin-polarised) on 4 vCPUs (Intel Xeon).", "r²SCAN single point (20 atoms, 180 k-points): 10 s on 16 vCPUs (Intel Xeon).", "r²SCAN relaxation (20 atoms, 48 k-points, 10 steps): 23 s on 16 vCPUs (AMD EPYC).", "r²SCAN single point with band energies, 2 runs (20 atoms, 45 k-points): 7 s (bands at 39 k-points) and 12 s (bands at 108 k-points) on 16 vCPUs (Intel Xeon).", "r²SCAN single point with band energies (20 atoms, 45 k-points, bands at 30 k-points): 17 s on 4 vCPUs (Intel Xeon).", "r²SCAN+SOC single point with band energies (20 atoms, 24 k-points, bands at 15 k-points): 34 s on 16 vCPUs (Intel Xeon).", "Together these used 29 vCPU-minutes."]}}